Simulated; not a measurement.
{"formula": "Sc4Rh2PdSn", "space_group": "R-3m", "property": "Mössbauer parameters", "of": {"nucleus": "119Sn"}, "method": {"name": "r²SCAN", "program": "dft", "known_error": "In our tests its isomer shifts missed 27 measured ones by 0.12 mm/s on average, and its splittings were typically a quarter off, and too large for tin(II)."}, "notes": ["The parameters are for atoms at rest. Velocities are for the γ ray of 23.87 keV. The splitting has the sign of eQVzz, for the excited level's tabulated quadrupole moment Q of −132 mb (Stone, IAEA, INDC(NDS)-0833, 2021).", "The isomer shift is against CaSnO₃ or SnO₂, from the density at the nucleus by a straight line that is fitted to the measured shifts of 27 sites. How well it ranks similar crystals hasn't been tested.", "Spin–orbit coupling is left out, which can move the gradients at and beside Sn. In our tests it moved some heavy elements' by next to nothing, and Bi's in Bi₂Se₃ by over half."], "values": {"sites": {"Sn": {"isomer_shift_mm_per_s": 1.88, "quadrupole_splitting_mm_per_s": -0.02, "Vzz_1e21_V_per_m2": 0.23, "asymmetry": 0, "Vzz_axis": "along c (towards a neighbouring Sc)"}}}, "structure": {"cell": {"a": 4.688, "c": 23.153}, "sites": [["Sc", "6c", 0, 0, 0.1183], ["Sc", "6c", 0, 0, 0.3702], ["Rh", "6c", 0, 0, 0.2497], ["Pd", "3a", 0, 0, 0], ["Sn", "3b", 0, 0, 0.5]], "relaxed_in": "r²SCAN", "starting_structure": "a calculated one from the Alexandria database"}, "ground_state": {"method": "r²SCAN", "program": "dft", "energy_above_hull_meV_per_atom": 102, "magnetic_order": "none"}, "notes_on_the_results": {"notes": ["By Löwdin's projections, Sn's valence shell holds 1.43 s and 3.39 p electrons, of which the p orbital along the axis of Vzz holds 1.13 electrons, and the two across it 1.13 each on average. These counts move charge from anions to cations, so they compare only between sites with like neighbours, and to about 0.03 electron. In our tests an imbalance of under 0.2 electron followed the gradient poorly. In a few test crystals an s electron was worth about +3.6 mm/s of shift, and a p electron −0.4."]}, "run_times": {"this_property": ["r²SCAN single point with electric field gradients, 2 runs (8 atoms): 14 s (1,372 k-points) and 20 s (2,916 k-points) on 16 vCPUs (Intel Xeon).", "r²SCAN single point (8 atoms, 784 k-points): 15 s on 4 vCPUs (AMD EPYC).", "Together these used 10 vCPU-minutes."]}}